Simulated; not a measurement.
{"material": "amorphous Si₇₁K₂₉ oxide", "nominal_atomic_percent": {"K": 11.31, "O": 61.01, "Si": 27.68}, "how_its_cells_were_made": "The learned potential PET-MAD-S 1.6 cooled 6 melts of about 100 atoms (starting temperature 3500 to 4400 K) at 77 to 96 K/ps, with its pressure corrected to DFT's, to 45% of their starting temperature, and then to 300 K in a few ps. VASP, in r²SCAN+rVV10 without spin, then relaxed each glass's atoms and volume at 0 K. Springs kept the hot anions from pairing. So fast a quench leaves more disorder than a real glass has, and the composition may really crystallise or unmix.", "cell": "Number 4 of 6. One cell's values scatter about the glass's.", "atoms_in_the_cell": {"K": 12, "O": 62, "Si": 28}, "structure": {"method": "A learned potential's quench, last relaxed in r²SCAN+rVV10 by our DFT code.", "cubic_cell_side_angstrom": 11.765, "positions_angstrom": {"K": [[8.3, 6.29, 7.98], [7.97, 9.22, 5.33], [2.52, 4.3, 6.9], [8.39, 1.68, 7.5], [3.72, 0.17, 6.95], [1.24, 11.08, 1.73], [11.24, 4.63, 9.17], [0.25, 5.34, 1.58], [11.54, 9.76, 6.73], [6.15, 5.3, 5.27], [10.72, 8.01, 11.64], [2.85, 8.84, 11.49]], "O": [[0.54, 10.21, 11.16], [0.67, 0.66, 6.55], [0.3, 3.18, 5.85], [11.7, 1.88, 1.5], [4.66, 5.11, 8.15], [9.86, 6.51, 3.34], [9.49, 2.87, 5.25], [5.74, 9.34, 10.4], [10.23, 7.95, 5.59], [11.25, 3.68, 3.48], [10.43, 3.39, 11.52], [6.14, 7.65, 6.54], [4.07, 7.66, 8.31], [2.9, 2.74, 2.5], [0.94, 2.32, 10.97], [6.08, 1.9, 10.95], [10.86, 2.2, 8.26], [3.43, 1.82, 10.57], [8.39, 4.38, 3.75], [7.08, 2.61, 2.71], [6.14, 6.84, 9.65], [9.18, 5.43, 10.41], [3.76, 8.96, 6.15], [7.87, 3.33, 11.7], [4.71, 9.85, 3.91], [7.4, 1.58, 4.78], [5.8, 4.21, 10.14], [9.9, 10.26, 10.06], [9.12, 10.02, 7.5], [2.32, 4.12, 9.69], [0.29, 8.64, 2.12], [6.98, 3.97, 7.6], [4.08, 5.0, 2.75], [2.44, 2.03, 5.08], [2.4, 7.04, 2.27], [3.94, 10.48, 1.39], [9.3, 5.12, 1.29], [7.13, 7.69, 0.19], [2.73, 4.53, 0.53], [4.98, 2.38, 8.51], [3.66, 6.23, 10.44], [4.19, 7.24, 4.15], [4.86, 2.2, 4.23], [6.32, 5.15, 0.55], [3.28, 0.24, 3.44], [5.83, 0.16, 2.91], [4.99, 3.17, 0.93], [7.42, 11.03, 9.26], [5.43, 9.9, 7.84], [0.55, 6.87, 4.15], [2.18, 8.96, 4.06], [4.98, 7.19, 1.6], [9.48, 1.86, 2.92], [4.87, 11.74, 9.51], [8.11, 8.53, 9.59], [1.03, 6.1, 10.95], [7.36, 6.5, 2.54], [10.7, 5.35, 5.56], [10.72, 0.66, 11.14], [0.15, 11.55, 8.9], [0.14, 1.21, 3.99], [1.77, 1.88, 8.49]], "Si": [[3.37, 1.81, 3.74], [9.09, 4.38, 11.58], [5.89, 10.51, 9.28], [3.91, 6.61, 2.66], [0.28, 1.2, 8.11], [6.25, 3.54, 11.61], [2.38, 5.31, 10.87], [8.38, 2.68, 3.88], [4.91, 1.54, 9.96], [3.72, 8.76, 4.55], [6.44, 6.58, 1.18], [11.29, 2.05, 11.68], [2.14, 2.52, 9.94], [5.75, 3.87, 8.56], [0.85, 1.73, 5.35], [10.77, 3.83, 5.07], [8.7, 9.99, 9.0], [6.25, 1.56, 3.59], [1.26, 7.95, 3.12], [8.7, 5.58, 2.71], [4.65, 6.4, 9.17], [3.74, 3.85, 1.61], [4.96, 8.46, 7.18], [11.05, 2.14, 2.93], [6.81, 8.09, 10.44], [11.28, 11.08, 10.37], [4.46, 11.01, 2.74], [10.75, 6.79, 4.69]]}}, "density": {"method": "The volume that VASP's r²SCAN+rVV10 gave after the learned potential's quench.", "known_error": "It was 4% from the measured density (root mean square) in 45 oxide glasses and dense films.", "g_per_cm3": 2.29}, "thermal_conductivity": {"method": "Calculated by the harmonic theory of Allen and Feldman, in r²SCAN+rVV10 without spin, by our plane-wave PAW DFT code. That relaxed the cell's atoms again at its volume, to 0.003 eV/Å, and found its force constants by perturbation theory, at 500 eV and Γ. They were interpolated to 4×4×4 wavevectors, with the long-ranged forces of the Born charges. A mode's diffusivity sums its couplings to the others by the heat flux, and we gave that sum's delta function a Gaussian's standard deviation of 1.3 meV, which is four spacings of the lower half of the modes. The modes have Bose–Einstein statistics, and the structure is frozen at every temperature. Anharmonicity, the long free paths of sound waves, any electrons' heat and a film's interfaces are left out.", "known_error": "It usually reads low, and it failed its check on films. For about 55 bulk oxide glasses at room temperature, it gave a median 0.8 of the measured value, and 0.65 to 1.1 for eight in ten. About a quarter of those were measured as diffusivities, which we multiplied by our own heat capacities. For 19 oxide and nitride films the median was 0.8 too, but that range was 0.5 to 1.6, and it predicted the changes between one laboratory's films no better than assuming none. In–Zn and In–Ga–Zn oxides read 0.45 to 0.75, and no oxide of Hf or Zr could be checked. Other temperatures are nearly unchecked, and the cold values can be much lower still, as Si₃N₄'s was at 100 K.", "at_300_k_w_per_m_k": 0.682, "along_x_y_and_z_at_300_k_w_per_m_k": [0.799, 0.698, 0.549], "by_temperature_w_per_m_k": {"100 K": 0.372, "150 K": 0.49, "200 K": 0.573, "250 K": 0.635, "300 K": 0.682, "400 K": 0.749, "500 K": 0.791, "600 K": 0.819}}, "dielectric_response": {"method": "Perturbation theory in r²SCAN+rVV10 by our DFT code, on a shifted 2×2×2 mesh, with the ions' part from the harmonic modes at Γ. One soft mode can dominate that part in a cell.", "known_error": "These weren't themselves checked against measurements. In 356 oxide cells both constants were a median 2% above those of a method in VASP, whose static constant erred by about 25% against measured oxides. That one was 1.6 to 1.8 times too high for five of nine films with much La or Zr, and only 0.4 to 0.6 of the four highest measured constants, those of Nb₂O₅, SrTa₂O₆, LaLuO₃ and a bismuth borate.", "electronic_dielectric_constant": 2.18, "static_dielectric_constant": 5.55, "mean_born_charges_e": {"K": 1.17, "O": -1.6, "Si": 3.04}}, "run_times": ["r²SCAN+rVV10 relaxation, perturbation theory with a field and Allen–Feldman sums in our DFT code (102 atoms): 483 s on 16 vCPUs (AMD EPYC)."]}